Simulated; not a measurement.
{"formula": "La6FeSn2", "space_group": "Fm-3m", "property": "optical response and colour of a metal", "method": {"name": "r²SCAN", "program": "dft", "known_error": "In our tests on 21 metals, its reflectance near 633 nm missed the measured one by 4 percentage points in the median, but by 19 to 28 in copper, TiN and AuAl₂, and in an earlier test by 38 in VN."}, "notes": ["The spectrum is that of independent particles, without local fields or spin–orbit coupling. The free electrons' damping isn't calculated, but taken as 0.1 eV. The transitions between bands are smeared by 0.1 eV, and their lifetimes, which would smooth peaks and dips, are left out.", "A reflectance is a flat surface's at normal incidence, and the colour is that of its mirror reflection in daylight. They and ε are means over polarisations. The film is free-standing and has that mean ε, and the sunlight is AM1.5G. The sphere is far smaller than the wavelength, and a value for a range is a mean over photon energy. The dip is the lowest clear local minimum from 390 to 750 nm, and its place is only rough.", "r²SCAN misplaces the f levels of La, so the transitions from or to them are unreliable.", "The lowest plasmon is taken as the first energy at which ε₁ rises through zero with an ε₂ under 2, or under 5 if that zero is sharp. The strongest peak of energy loss can lie far higher. Over 8 eV ε₁ often grazes zero, so the plasmon can be many eV wide, and another zero could have counted. Its energy hasn't been tested against measurement.", "The remaining notes are on the crystal's structure and ground state.", "r²SCAN puts the magnetic metals Cr, Fe and Co too low in energy beside many of their compounds, so one that has been made can seem unstable, most of all where that element is among its competing phases."], "structure": {"cell": {"a": 10.358}, "sites": [["La", "24e", 0.2511, 0, 0], ["Fe", "4a", 0, 0, 0], ["Sn", "8c", 0.25, 0.25, 0.25]], "relaxed_in": "r²SCAN", "starting_structure": "a calculated one from the Alexandria database"}, "values": {"unscreened_plasma_energy_of_free_electrons_eV": 2.95, "lowest_plasmon_eV": 9.62, "interband_onset_eV": null, "reflectance_percent": {"450 nm": 53, "550 nm": 51, "633 nm": 48, "650 nm": 49}, "permittivity_at_633_nm": {"ε1": 3.8, "ε2": 17}, "dip_in_reflectance": {"wavelength_nm": 600, "reflectance_percent": 47}, "interband_ε2": {"0.5 eV": 46, "0.75 eV": 48, "1 eV": 30, "1.25 eV": 29, "1.5 eV": 20, "2 eV": 17, "3 eV": 18, "5 eV": 7.5}, "colour_CIELAB": {"L*": 76, "a*": -3, "b*": -3, "C*": 4}, "sunlight_absorbed_by_an_opaque_piece_percent": 45, "daylight_through_a_10_nm_film_percent": 22, "absorption_of_a_small_sphere_in_water_um2_per_um3": {"400 to 700 nm": 12, "700 to 1350 nm": 5.9}, "mean_interband_ε2_from_800_to_2500_nm": 34}, "ground_state": {"method": "r²SCAN", "program": "dft", "energy_above_hull_meV_per_atom": 30, "magnetic_order": "none"}, "notes_on_the_results": {"notes": ["The mean ε₁ first rises through zero at 0.60 eV, but with an ε₂ of 47 that is too damped to count as a plasmon. The lowest zero that is sharp, or has little loss, is the plasmon at 9.62 eV.", "Up to 8 eV, the mean ε₂ of the transitions between bands has a local peak of 23 at 2.4 eV. It is already over 1 at 0.3 eV, the lowest energy that is looked at, so no onset is given. A clear window, in which it stays under 1 just above the plasmon, is looked for only where the plasmon lies under 5 eV.", "The absorption of a small sphere of it in water has no strong, clear peak between 0.5 and 5 eV, but rises to 70 μm² per μm³ by 5 eV. The sphere's plasmon needs ε₁ near −3.5 and a small ε₂."]}, "run_times": {"this_property": ["r²SCAN single point with independent-particle optics (9 atoms, 6×6×6 k-mesh, 209 bands, k·p interpolation between the k-points): 89 s on 4 vCPUs (AMD EPYC)."]}}